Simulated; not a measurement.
{"formula": "Ba4Pd3", "space_group": "I-43d", "property": "electric field gradients and quadrupole couplings", "method": {"name": "r²SCAN", "program": "our DFT code", "known_error": "In our tests on 74 crystals, 83 quadrupole couplings of various elements lay typically 10% from the measured ones, and within 25% four times in five, though small ones can be far off."}, "notes": ["The gradients are for atoms at rest. Vzz is the tensor's principal value of largest size. A coupling is the size of eQVzz/h, for the isotope's tabulated quadrupole moment Q (Stone, IAEA, INDC(NDS)-0833, 2021).", "The gradient at Pd is what is left of large parts that cancel. In our repeats of gradients over 0.3 × 10²¹ V/m² that passed our other checks, our DFT code's and VASP's sizes differed by over a quarter at 3 of 36 sites of Pd and 12 of 55 of Pt."], "caution": "Some of these results are doubtful; see the notes after them.", "values": {"sites": {"Ba": {"Vzz_1e21_V_per_m2": -3.45, "asymmetry": 0.0, "Vzz_axis": "along ⟨111⟩", "isotope": "137Ba", "quadrupole_coupling_size_MHz": 19.7, "highest_NQR_line_MHz": 9.83}, "Pd": {"Vzz_1e21_V_per_m2": -4.77, "asymmetry": 0.0, "isotope": "105Pd", "quadrupole_coupling_size_MHz": 76.1, "highest_NQR_line_MHz": 22.8}}}, "structure": {"cell": {"a": 9.816}, "sites": [["Ba", "16c", 0.0613, 0.0613, 0.0613], ["Pd", "12a", 0.375, 0, 0.25]], "relaxed_in": "r²SCAN", "starting_structure": "a calculated one from the Open Quantum Materials Database"}, "ground_state": {"method": "r²SCAN", "program": "our DFT code", "energy_above_hull_meV_per_atom": 19, "magnetic_order": "none"}, "notes_on_the_results": {"notes": ["Among the atoms of Ba, Vzz lies along 4 different directions.", "At Pd, a coarser mesh of k-points may change the gradient by up to a quarter, or by 0.04 × 10²¹ V/m² where it is small."]}, "run_times": {"this_property": ["Our DFT code, r²SCAN single point with electric field gradients (14 atoms, 8×8×8 k-mesh): 13 s on 16 vCPUs (AMD EPYC).", "Our DFT code, r²SCAN single point with electric field gradients (14 atoms, 6×6×6 k-mesh): 29 s on 4 vCPUs (AMD EPYC).", "Together these used 5.4 vCPU-minutes."]}}